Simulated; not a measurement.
{"formula": "La2RhZn", "space_group": "P2_1/m", "property": "electric field gradients and quadrupole couplings", "method": {"name": "r²SCAN", "program": "dft", "known_error": "In our tests on 74 crystals, 83 quadrupole couplings of various elements lay typically 10% from the measured ones, and within 25% four times in five, though small ones can be far off."}, "notes": ["The gradients are for atoms at rest. Vzz is the tensor's principal value of largest size. A coupling is the size of eQVzz/h, for the isotope's tabulated quadrupole moment Q (Stone, IAEA, INDC(NDS)-0833, 2021). A site's number counts its element's sites in the structure's order."], "caution": "Some of these results are doubtful; see the notes after them.", "values": {"sites": {"La1": {"Vzz_1e21_V_per_m2": -3.07, "asymmetry": 0.16, "Vzz_axis": "at 68° to its shortest bond (to Rh)", "isotope": "139La", "quadrupole_coupling_size_MHz": 15.3, "highest_NQR_line_MHz": 3.27}, "La2": {"Vzz_1e21_V_per_m2": -3.93, "asymmetry": 0.31, "Vzz_axis": "at 55° to its shortest bond (to Rh)", "isotope": "139La", "quadrupole_coupling_size_MHz": 19.6, "highest_NQR_line_MHz": 4.15}, "Rh": {"Vzz_1e21_V_per_m2": -12.9, "asymmetry": 0.36}, "Zn": {"Vzz_1e21_V_per_m2": -3.02, "asymmetry": 0.19, "isotope": "67Zn", "quadrupole_coupling_size_MHz": 8.9, "highest_NQR_line_MHz": 2.65}}}, "structure": {"cell": {"a": 6.305, "b": 4.054, "c": 8.652, "beta": 110.69}, "sites": [["La", "2e", 0.219, 0.25, 0.4108], ["La", "2e", 0.228, 0.25, 0.9522], ["Rh", "2e", 0.6883, 0.25, 0.7904], ["Zn", "2e", 0.6343, 0.25, 0.2857]], "relaxed_in": "r²SCAN", "starting_structure": "a calculated one from the Alexandria database"}, "ground_state": {"method": "r²SCAN", "program": "dft", "energy_above_hull_meV_per_atom": 21, "magnetic_order": "none"}, "notes_on_the_results": {"notes": ["At Rh and Zn, a coarser mesh of k-points may change the gradient by up to a quarter, or by 0.04 × 10²¹ V/m² where it is small."]}, "run_times": {"this_property": ["r²SCAN single point with electric field gradients, 2 runs (8 atoms): 22 s (968 k-points) and 30 s (1,950 k-points) on 16 vCPUs (AMD EPYC)."]}}